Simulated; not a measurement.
{"formula": "Ti5Cu", "space_group": "P-62m", "property": "optical response and colour of a metal", "method": {"name": "r²SCAN", "program": "dft", "known_error": "In our tests on 21 metals, its reflectance near 633 nm missed the measured one by 4 percentage points in the median, but by 19 to 28 in copper, TiN and AuAl₂, and in an earlier test by 38 in VN."}, "notes": ["The spectrum is that of independent particles, without local fields or spin–orbit coupling. The free electrons' damping isn't calculated, but taken as 0.1 eV. The transitions between bands are smeared by 0.1 eV, and their lifetimes, which would smooth peaks and dips, are left out.", "A reflectance is a flat surface's at normal incidence, and the colour is that of its mirror reflection in daylight. They and ε are means over polarisations. The film is free-standing and has that mean ε, and the sunlight is AM1.5G. The sphere is far smaller than the wavelength, and a value for a range is a mean over photon energy.", "These are the figures of the magnetic order that is given, and can change much with that order. The plasma energy and colour can be far off if the moments are false.", "The lowest plasmon is taken as the first energy at which ε₁ rises through zero with an ε₂ under 2, or under 5 if that zero is sharp. The strongest peak of energy loss can lie far higher. Over 8 eV ε₁ often grazes zero, so the plasmon can be many eV wide, and another zero could have counted. Its energy hasn't been tested against measurement.", "The remaining notes are on the crystal's structure and ground state.", "r²SCAN can give a metal moments that are too large, or that the real one lacks, and can choose the wrong order."], "caution": "The crystal's structure or ground state is in some doubt; see the notes after the results.", "structure": {"cell": {"a": 4.932, "c": 4.632}, "sites": [["Ti", "2c", "1/3", "2/3", 0], ["Ti", "3g", 0.3162, 0, 0.5], ["Cu", "1a", 0, 0, 0]], "relaxed_in": "r²SCAN", "starting_structure": "a calculated one from the Open Quantum Materials Database"}, "values": {"unscreened_plasma_energy_of_free_electrons_eV": 2.38, "least_unscreened_plasma_energy_over_polarisations_eV": 2.1, "polarisation_of_plasmon_and_onset": "along c", "lowest_plasmon_eV": 15.39, "interband_onset_eV": null, "reflectance_percent": {"450 nm": 54, "550 nm": 59, "633 nm": 61, "650 nm": 60}, "permittivity_at_633_nm": {"ε1": -3.4, "ε2": 29}, "interband_ε2": {"0.5 eV": 73, "0.75 eV": 61, "1 eV": 45, "1.25 eV": 40, "1.5 eV": 37, "2 eV": 28, "3 eV": 15, "5 eV": 7.2}, "plasmonic_quality_−ε1/ε2_at_633_nm": 0.12, "colour_CIELAB": {"L*": 82, "a*": 0, "b*": 5, "C*": 5}, "sunlight_absorbed_by_an_opaque_piece_percent": 38, "daylight_through_a_10_nm_film_percent": 19, "width_of_hyperbolic_range_eV": 0.0, "absorption_of_a_small_sphere_in_water_um2_per_um3": {"400 to 700 nm": 14, "700 to 1350 nm": 3.7}, "mean_interband_ε2_from_800_to_2500_nm": 50}, "ground_state": {"method": "r²SCAN", "program": "dft", "energy_above_hull_meV_per_atom": 132, "magnetic_order": "ferromagnetic", "kind_of_order_is_decided_in_this_method": false}, "notes_on_the_results": {"notes": ["The free electrons' plasma energy is 2.38 eV (2.1 across c and 2.9 along c). The plasmon is given for light polarised along c, where the crystal conducts best. That polarisation's ε₁ first rises through zero at 0.39 eV, but with an ε₂ of 91 that is too damped to count as a plasmon. The lowest zero that is sharp, or has little loss, is the plasmon at 15.39 eV.", "For light polarised along c, the ε₂ of the transitions between bands is already over 1 at 0.3 eV, the lowest energy that is looked at, so no onset is given. A clear window, in which it stays under 1 just above the plasmon, is looked for only where the plasmon lies under 5 eV.", "At 633 nm, depending on the polarisation, it reflects 63% across c and 57% along c, a contrast of 6 points.", "The absorption of a small sphere of it in water has no strong, clear peak between 0.5 and 5 eV, but rises to 71 μm² per μm³ by 5 eV. The sphere's plasmon needs ε₁ near −3.5 and a small ε₂.", "From 0.86 eV to 1.64 eV, ε₁ is negative for one polarisation and positive for another, and that is the widest of several such stretches. But to count as hyperbolic it has to be larger in size than ε₂ in both, and no such range is 0.05 eV wide. Within that stretch it comes nearest at 1.28 eV, where ε is 11 + 40i across c and −11 + 39i along c.", "The remaining notes are on the crystal's structure and ground state.", "The magnetic order is undecided, since the lowest states are too close to rank with confidence."]}, "run_times": {"this_property": ["r²SCAN single point with independent-particle optics (6 atoms, 1,584 k-points, 97 bands, k·p interpolation between the k-points, spin-polarised): 4.5 min on 4 vCPUs (Intel Xeon)."]}}